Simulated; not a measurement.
{"step": "NH3* + Cl* → NH2* + HCl*", "face": "NbSi₂(10-12)", "about": "Part of a network of reactions for the thermal atomic layer deposition of NbSi2 on itself. The slab was cut from the crystal at rev-vdW-DF2's lattice (a = 4.810, c = 6.607 Å), and is 7.6 Å thick, with its lowest 52% of atoms held and Si outermost. In rev-vdW-DF2 it had the lowest surface energy, by only 1 to 3%, of 24 endings of 6 low-index faces that aren't polar, each in its smallest cell, at chemical potentials midway between those of the film's equilibria with its two neighbouring solids. In rev-vdW-DF2's tests of this slab with Cl, CO and an adatom, a finer k-mesh than the energies' moved an energy of adsorption by up to 0.006 eV (0.5%), a wider cell (where the site was the same) by 0.01 eV (1.0%), and more held layers by 0.03 eV (2.5%), where the percentages are of those energies' mean size.", "method": "Plane-wave PAW DFT in our DFT code. rev-vdW-DF2 made the structures and vibrations, from starts that learned potentials proposed, and r²SCAN+rVV10, optB88-vdW and RPBE are single points on those structures. optB88-vdW is close kin to rev-vdW-DF2, so their agreement shows little, and RPBE has no dispersion, so it binds large fragments too weakly. A star marks what is adsorbed. Each fragment is alone in its cell on a clean face, where a film that grows is crowded and rough. Energies are electronic, with no zero-point energy unless they say so. The slab is Nb27Si60, with its lowest 45 atoms held, in a cell of 1.53 nm² by 25 Å, with a dipole correction. Its k-mesh is 2×2 shifted for structures and 3×3 shifted for energies, which are extrapolated from a Gaussian smearing of 0.2 eV. Each energy had a search for lower electronic states. rev-vdW-DF2's also tested for a magnet, and the other methods have spin only where it found one. Wavenumbers are with the slab held still, so by the reduced mass the stretch of a bond to one of its atoms is too low, by up to about half where that atom is much the lighter. Reactants and products are each at their lowest found, and apart, from runs that aren't among those timed here. Atoms count as bonded within 1.22 times the sum of their covalent radii plus 0.1 Å, and hollows of different stacking aren't told apart.", "search": "The learned potential PET-MAD began 18 scans and 40 guesses with the bonds half made, and refined the lowest, which it also tried at 24 other places. Another learned potential climbed from 32 copies of the lowest tops. DFT tried 3 of the lowest paths, and a lower one may exist. Moves between sites and conformers are taken to be faster than the step. One calculator jumped between all these structures, which is the likely cause of any warning on its trajectory's energy.", "known_errors": ["Against 15 barriers of small molecules on Ru, Rh, Ir and NiAl, derived from measurements (three are those of functionals that match molecular beams, one of them RPBE), the mean absolute error was 0.41 eV (46% of the mean size) in rev-vdW-DF2, 0.50 (55%) in r²SCAN+rVV10, 0.35 (39%) in optB88-vdW and 0.16 (18%) in RPBE. On average rev-vdW-DF2 put the 7 from the gas 0.56 eV (77%) too low, the 5 splittings on the surface 0.29 eV (31%) too low and the 3 recombinations 0.28 eV (22%) too high. In rev-vdW-DF2, 29 differences between them of over 0.2 eV (0.87 on average) were 58% off, and 86% had the right sign. So rev-vdW-DF2 missed our pass mark (0.2 eV and 25%, with differences under 50% off and 85% right in sign). RPBE met it. Trends between faces are barely tested. No measured case had a halogen, a precursor or a large ligand, or was on Mo or a silicide.", "A random 162 steps were searched again on PET-MAD alone, about three times as hard and from another seed. In rev-vdW-DF2 its top was over 0.1 eV lower (about 14% of a typical barrier) in 24, and that much higher in 11. Only 10 of the lower ones were converged saddles that lead to the products, and those were at most 0.5 eV lower.", "As a test of the program alone, VASP made r²SCAN+rVV10 single points on the same structures for 1099 steps of smaller fragments without spin. Its barriers differed from our DFT code's by a mean 0.004 eV (0.6% of their mean size), and by at most 0.03."], "outcome": "The top is a saddle that was converged on DFT's forces, with a negative curvature along its mode. DFT relaxations from its two sides gave the structures before and after it. Those could stop at 0.05 eV/Å, so either may be a shelf and no true minimum.", "top_above_the_reactants_eV": {"rev-vdW-DF2": 1.38, "r²SCAN+rVV10": 1.47, "optB88-vdW": 1.33, "RPBE": 1.27, "range": "0.20 eV, 15% of their mean size (0.14 eV without RPBE)"}, "reaction_energy_eV": {"rev-vdW-DF2": 0.84, "r²SCAN+rVV10": 0.91, "optB88-vdW": 0.8, "RPBE": 0.71, "range": "0.20 eV, 25% of their mean size (0.11 eV without RPBE)", "signs": "agree"}, "rates": {"about": "By transition-state theory, at kT/h over the highest in free energy of the top and the two sides, with no tunnelling, diffusion or count of equivalent paths. Where two fragments meet, a constant is per site, and is to be multiplied by both coverages. The adsorbate's atoms vibrate harmonically on a rigid slab, with imaginary modes and those under 50 cm⁻¹ raised to that, which understates the entropy of what is loosely bound.", "°C": [200, 300, 400], "forward": {"rev-vdW-DF2_zero_point_change_to_the_top_eV": -0.17, "rev-vdW-DF2_prefactor_over_the_top_at_300_°C_per_s": "1.2e+13", "log10_rate_constant_per_s": {"rev-vdW-DF2": [0.1, 2.4, 4.0], "r²SCAN+rVV10": [-0.9, 1.6, 3.3], "optB88-vdW": [0.7, 2.9, 4.4], "RPBE": [1.3, 3.4, 4.9], "range": [2.2, 1.8, 1.6], "range_without_RPBE": [1.6, 1.3, 1.1]}}, "backward": {"rev-vdW-DF2_zero_point_change_to_the_top_eV": -0.02, "rev-vdW-DF2_prefactor_over_the_top_at_300_°C_per_s": "1.4e+12", "log10_rate_constant_per_s": {"rev-vdW-DF2": [6.6, 7.6, 8.2], "r²SCAN+rVV10": [6.4, 7.3, 8.0], "optB88-vdW": [6.8, 7.7, 8.3], "RPBE": [6.5, 7.5, 8.1], "range": [0.4, 0.4, 0.3], "range_without_RPBE": [0.4, 0.4, 0.3]}}}, "in_rev-vdW-DF2": {"apart": {"NH3*": "N to 1 Nb", "Cl*": "Cl to 1 Nb and 1 Si", "HCl*": "no bond to the slab", "NH2*": "N to 1 Nb and 1 Si"}, "along_the_path": {"before": {"eV_against_the_top_on_the_structures_mesh": -0.97, "parting_N1–H3_Å": 1.04, "forming_H3–Cl5_Å": 2.34, "bonded": "N to 1 Si; Cl to 1 Si"}, "top": {"eV_against_the_top_on_the_structures_mesh": 0.0, "parting_N1–H3_Å": 1.64, "forming_H3–Cl5_Å": 1.39, "bonded": "N to 1 Si"}, "after": {"eV_against_the_top_on_the_structures_mesh": -0.51, "parting_N1–H3_Å": 3.82, "forming_H3–Cl5_Å": 1.31, "bonded": "N to 1 Nb and 1 Si"}}, "at_the_top": {"bonds_to_the_slab_Å": {"N1–Si(s)": [1.81]}, "own_bonds_Å": {"N1–H2": 1.03, "N1–H4": 1.03, "H3–Cl5": 1.39}, "bader_charge_e": -0.76, "bader_charges_e": {"N1": -1.43, "H2": 0.38, "H3": 0.37, "H4": 0.37, "Cl5": -0.46}, "work_function_eV": {"clean": 4.98, "with_it": 5.04}, "largest_move_of_a_slab_atom_Å": 0.13, "wavenumbers_cm-1": "139i 28 78 85 154 362 491 627 762 887 924 1482 1628 3309 3413", "structure_Å": "N1 0.00 0.00 1.20; H2 0.67 -0.51 1.79; H3 -0.36 1.38 2.00; H4 -0.91 -0.48 1.23; Cl5 -0.71 2.57 2.63; Si(s) 0.61 0.56 -0.41"}}, "run_times": ["a search for a fragment's poses with the learned potential PET-MAD (91 atoms): 166 s on 16 vCPUs (AMD EPYC).", "a search for a step's saddles with the learned potential PET-MAD (92 atoms): 1,113 s on 16 vCPUs (AMD EPYC).", "rev-vdW-DF2 search for a saddle and its ends in our DFT code, with the learned potential PET-MAD choosing the steps, 2 runs (92 atoms): 462 to 1,518 s each on 16 vCPUs (AMD EPYC, Intel Xeon).", "rev-vdW-DF2 relaxation of a slab in our DFT code (87 atoms): 33 s on 16 vCPUs (AMD EPYC).", "rev-vdW-DF2 single point on a slab in our DFT code, with a search for lower electronic states, 3 runs (87 to 92 atoms): 16 to 310 s each on 16 vCPUs (AMD EPYC, Intel Xeon).", "r²SCAN+rVV10 single point on a slab in our DFT code, with a search for lower electronic states, 2 runs (87 to 92 atoms): 89 to 145 s each on 16 vCPUs (AMD EPYC).", "optB88-vdW single point on a slab in our DFT code, with a search for lower electronic states, 2 runs (87 to 92 atoms): 48 s each on 16 vCPUs (AMD EPYC).", "RPBE single point on a slab in our DFT code, with a search for lower electronic states, 2 runs (87 to 92 atoms): 24 to 34 s each on 16 vCPUs (AMD EPYC).", "searches for saddles and their ends with a learned potential, and not DFT (92 atoms): 33 s on one shared H100.", "rev-vdW-DF2 force constants of an adsorbate by finite differences in our DFT code (92 atoms): 823 s on 16 vCPUs (Intel Xeon)."]}